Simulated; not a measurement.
{"formula": "InAsF6", "space_group": "R-3", "property": "point defect", "of": {"defect": "Ge on As's site"}, "method": {"name": "r²SCAN supercell at one k-point, searched from several starting structures in PBEsol, corrected for its size, and set against HSE06's band edges", "program": "VASP 6.6.1, with our DFT code for the band edges and the permittivity, and pydefect 0.10.1 for the correction"}, "notes": ["Charges from +1 to −1 were calculated, in a supercell of 64 atoms whose images lie 10.0 Å apart. There, at one mean-value k-point, away from Γ, VASP relaxed ten defect structures with PBEsol, and then, with r²SCAN, the best at each charge that the defect held. A relaxation stops, often at its first step in the second functional, once it is predicted to gain under 4 meV more in the first or 8 meV in the second, and that gain is counted. One that runs out of steps may have up to 50 meV left. The size correction (after Kumagai and Oba) uses a static permittivity of 14 to 29 by axis.", "Only the nearest neighbours are listed, so longer bonds may be left out.", "The remaining notes are on the crystal's structure and ground state.", "The gap of a halide in r²SCAN is typically 25 to 35% too narrow, by our tests."], "caution": "Some of these results are doubtful; see the notes after them.", "values": {"stable_charges": null, "transition_levels": null, "formation_energy_with_fermi_level_at_valence_band_top_eV": null, "formation_energy_with_fermi_level_in_mid_gap_eV": null}, "structure": {"cell": {"a": 7.447, "c": 7.561}, "sites": [["In", "3a", 0, 0, 0], ["As", "3b", 0, 0, 0.5], ["F", "18f", 0.0593, 0.2128, 0.6344]], "relaxed_in": "r²SCAN", "starting_structure": "a calculated one from the Materials Project"}, "ground_state": {"method": "r²SCAN", "program": "our DFT code", "energy_above_hull_meV_per_atom": 279, "magnetic_order": "none"}, "notes_on_the_results": {"notes": ["The band edges are HSE06's, by our DFT code, 4.8 eV apart. Aligned by the mean electrostatic potential, HSE06's valence-band top lies 0.35 eV below r²SCAN's, and its conduction-band bottom 0.50 eV above r²SCAN's, whose gap is 3.94 eV with the supercell's settings. Unless it is said below, a deep level stays put while those edges move, so its depth changes by that edge's shift.", "The defect's levels aren't settled, since at a charge of +1 the whole cell rearranged. Started from the same rearrangement, the perfect supercell gains nothing that matters in PBEsol, so the rearrangement is the defect's own, and reaches too far for this cell.", "The study goes on without counting those runs of the defect, so none of the numbers below is settled. As the Fermi level rises through the gap, the defect's charge goes from +1 to 0, then −1. (+1/0) isn't settled: it comes out 0.54 eV above the valence-band top and 4.24 eV below the conduction-band bottom, but would move towards the trapped hole's level by as much as that one is too deep. The crossing (+1/−1) doesn't depend on that, and lies 1.24 eV above the valence-band top. (0/−1) lies 1.94 eV above the valence-band top and 2.84 eV below the conduction-band bottom: its hole traps itself on a single In (one with 9 F neighbours). That comes from the closed shell's own orbital, counted from the band edge, which avoids the self-interaction that spreads such a carrier. This level moves with that edge, so HSE06's shift is no part of its depth. A missing state could only deepen the acceptor level.", "At a charge of −1, it has 6 F at 1.82 Å, where As had 6 F at 1.74 Å. At a charge of +1, it has 6 F at 1.76 to 1.94 Å, where As had 6 F at 1.74 Å, and one In atom has moved 1.9 Å off its site. At a charge of 0 the defect has the trapped hole. 71% of its orbital is on one In. The In's 9 bonds to F, of 2.84 to 3.00 Å, change by between −0.58 and +0.14 Å. The In moves 0.45 Å relative to those neighbours.", "Formation energy, not settled: −1.58 eV with the Fermi level in mid-gap (−1.67 eV at the valence-band top and −3.97 eV at the conduction-band bottom), under the conditions of growth that favour the defect most, with chemical potentials, counted from the elements at 0 K, of −0.89 eV for Ge and 0.00 eV for As, in equilibrium with elemental As, solid AsF₃ from the Materials Project, solid InF₃ from the Materials Project and solid InGeF₇ (structure by analogy). Where the energy is below zero, the defect would form until it had moved the Fermi level. These energies put the crystal 279 meV per atom above its competing phases of other formulas, so it is taken as level with them, which narrows the chemical potentials' range or fixes them.", "At a charge of 0 the defect can capture an electron from the conduction-band bottom, which frees 2.84 eV. Its luminescence isn't settled, since its levels aren't, so these numbers are only for information. The atoms then move, by 8.8 amu^½ Å in mass-weighted distance, and give 1.45 eV to phonons, so the emission peaks at 1.39 eV. Of that relaxation, 0.65 eV is the correction for the cell's size, mostly for the ions' polarisation beyond it. The motion and its forces are only those within the cell. By the forces that set off that motion, the phonons' mean energy is 36 meV, and so the Huang–Rhys factor is 40. That makes the band 0.54 eV wide at half its height in the cold, and 0.69 eV at 300 K. The two states' parabolas cross 0.33 eV up, which is the classical barrier to capture without light. Any error in HSE06's gap passes into these energies.", "At a charge of +1 at least one starting structure didn't settle, or rearranged the whole cell, and is left out."], "on_the_method": {"known_error": "Twenty donors' levels were 0.15 eV from measured ones on average, but the seven deeper than 0.1 eV were 0.4 off and the worst 1.4; formation energies were 0.5 eV off for Schottky and Frenkel pairs, nearly all in halides, and a like calculation of neutral oxygen vacancies was 0.8 eV off."}}, "run_times": {"this_property": ["Our DFT code, r²SCAN single point, 2 runs (8 atoms): 5 s (81 k-points) and 8 s (320 k-points) on 4 vCPUs (AMD EPYC).", "Our DFT code, HSE06 single point with band energies (8 atoms, 54 k-points, bands at 2 k-points): 19 s on 16 vCPUs (AMD EPYC).", "Our DFT code, r²SCAN single point with band energies (8 atoms, 160 k-points, bands at 4 k-points): 5 s on 4 vCPUs (AMD EPYC).", "Our DFT code, r²SCAN DFPT Γ-point phonons, permittivity and Born charges with their ground state (8 atoms, 81 k-points, further k-points of its own for the field's response): 23 s on 16 vCPUs (AMD EPYC).", "pydefect, finite-size charge corrections, 13 runs: 2 to 3 s each on 4 vCPUs (AMD EPYC), summing to 32 s.", "Its runs, timed or not, include those on the perfect crystal, and any on an element, but not those behind its hull of competing phases."]}}